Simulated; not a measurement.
{"title": "Cl* + H* → HCl(g), at neighbouring atoms of two dimers in one row (Si–Cl and Si–H) on otherwise H-covered Si₀.₅Ge₀.₅(001)-2×1, strained to the lattice of Si (−2.0%)", "sort": "recombinative desorption", "process": "epitaxy on Si₀.₅Ge₀.₅ from the vapour, or its doping, pretreatment or contamination", "equation": "Cl* + H* → HCl(g)", "surface": "H-covered Si₀.₅Ge₀.₅(001)-2×1, strained to the lattice of Si (−2.0%): rows of dimers, eight to a cell. Each dangling bond bears H, except at the reacting site. The site is neighbouring atoms of two dimers in one row (Si and Si), of which the first bears Cl and the second H. In the equation, * marks a group on the surface.", "series": [{"series": "recombinative desorption, as the crystal changes (reaction: Cl* + H* → HCl(g); face: (001)-2×1; cover of the other sites: H; strain: that of growth on Si; at neighbouring atoms of two dimers in one row (Si–Cl and Si–H))", "what_changes": "the crystal", "here": "Si₀.₅Ge₀.₅"}, {"series": "recombinative desorption, as the reaction changes (crystal: Si₀.₅Ge₀.₅; face: (001)-2×1; cover of the other sites: H; site: neighbouring atoms of two dimers in one row; strain: that of growth on Si)", "what_changes": "the reaction", "here": "Cl* + H* → HCl(g), at neighbouring atoms of two dimers in one row (Si–Cl and Si–H)"}, {"series": "recombinative desorption, as the site changes (reaction: Cl* + H* → HCl(g); crystal: Si₀.₅Ge₀.₅; face: (001)-2×1; cover of the other sites: H; strain: that of growth on Si)", "what_changes": "the site", "here": "at neighbouring atoms of two dimers in one row (Si–Cl and Si–H)"}, {"series": "recombinative desorption, as the cover of the other sites changes (reaction: Cl* + H* → HCl(g); crystal: Si₀.₅Ge₀.₅; face: (001)-2×1; strain: that of growth on Si; at neighbouring atoms of two dimers in one row (Si–Cl and Si–H))", "what_changes": "the cover of the other sites", "here": "H"}, {"series": "recombinative desorption, as the site's atoms change (reaction: Cl* + H* → HCl(g); crystal: Si₀.₅Ge₀.₅; face: (001)-2×1; cover of the other sites: H; site: neighbouring atoms of two dimers in one row; strain: that of growth on Si)", "what_changes": "the site's atoms", "here": "at neighbouring atoms of two dimers in one row (Si–Cl and Si–H)"}, {"series": "recombinative desorption, as the strain changes (reaction: Cl* + H* → HCl(g); crystal: Si₀.₅Ge₀.₅; face: (001)-2×1; cover of the other sites: H; at neighbouring atoms of two dimers in one row (Si–Cl and Si–H))", "what_changes": "the strain", "here": "that of growth on Si"}], "method": {"slab": "The slab has 7 atomic layers, and was built, before its strain, at the weighted mean of the r²SCAN+rVV10 lattice constants of Si and Ge. Its atoms are in one fixed random arrangement, apart from the site's, and other arrangements would give other values. Its lowest two layers are held, as is the underside's ending of H. The top's reconstruction and cover were chosen, and weren't tested against others. For this record DFT relaxed all but the 64 held atoms of the slab's 160 (Ge₅₆Si₅₆H₄₇Cl), in a periodic cell of 15.37 by 15.37 Å at 90° (2.36 nm²) that is 25 Å high.", "dft": "Plane-wave PAW DFT in our DFT code, with a cutoff of 510 eV (around which the plane waves fade out), the single k-point (0.25, 0.25), Gaussian smearing of 0.02 eV and a dipole correction. Each gas is one molecule in a box, at the same cutoff. Structures were converged on r²SCAN+rVV10's own forces, to 0.03 eV/Å unless a doubt says otherwise, by our optimiser, in which a learned potential only chooses the next point. Each energy is then a single point with a search for lower electronic states, magnetic ones included. The values in HSE06-D3(BJ), rev-vdW-DF2 and RPBE are such single points on r²SCAN+rVV10's structures, and not those methods' own minima or saddles. RPBE has no dispersion term, so can put a state that dispersion binds, as it does a large adsorbed molecule, far too high. The values on a finer k-mesh are single points on the same structures. VASP 6.6.1 repeated r²SCAN+rVV10's single points, with its own PAW datasets and a cutoff of 600 eV.", "search": "Paths were searched with the potential PET-MAD (PET-MAD-S 1.6, learned from r²SCAN without spin), with D3(BJ) added. From 1 choice of reacting atoms it relaxed 95 poses with the bonds half made, tried to climb from 1 of them to saddles, and drove the bonds from 10 other starts, and found 7 paths, repeats included. 2 of the lowest paths were then tried in DFT. The record gives one that runs downhill from the gas if there is one, and otherwise the lowest, preferring those without side reactions. Each saddle has a negative curvature in DFT, and was followed down on both sides. A lower path, or another reaction altogether, may exist.", "clusters": "A value “on a cluster” is the slab's in HSE06-D3(BJ), plus the named method's less HSE06-D3(BJ)'s on H15ClGe4Si5, which is cut from each structure around the reacting atoms, with H on its 12 cut bonds. A gas is its own cluster. Those runs are our DFT code's, all-electron and scalar-relativistic, with the functionals in x2c-TZVPPall with added diffuse functions, and with no counterpoise correction. Whatever the cluster leaves out, such as most of a molecule's binding by dispersion, stays the hybrid's. As a test of the cut, the change from r²SCAN+rVV10 to HSE06-D3(BJ) in the barrier differs by 0.09 eV between cluster and slab, or 3% of that value.", "zero_point_terms": "They are harmonic, from the vibrations of 11 atoms at and around the reacting bonds, with all the others held. Each is for r²SCAN+rVV10's own states, and needn't suit a method whose value is between others."}, "known_errors": ["This sort of step missed our check against measurements. Against 6 measured barriers to the desorption of H₂ from Si, Ge and diamond, and of HCl and HBr from Ge, with zero-point terms added and the lowest of our mechanisms for each, r²SCAN+rVV10 was off by 0.33 eV on average (15% of their mean size), and too high in 4. On the same structures the error was 0.34 eV (15%) in HSE06-D3(BJ), 0.43 eV (19%) in rev-vdW-DF2, 0.49 eV (21%) in RPBE. Of 8 differences over 0.3 eV between those cases, r²SCAN+rVV10 had the right sign in 8, and was off by 0.63 eV (39%) on average. Most of the references rest on desorption peaks with an assumed prefactor, and are uncertain by about 15%. The largest misses, on diamond, are each for one mechanism. ", "In 94 random steps of this kind, a second search with two to four times the tries found a path more than 0.1 eV lower, or one with no barrier, in 6, where barriers averaged 1.0 eV. Six slower ones hadn't ended, and neither search can find a mechanism that wasn't among its routes.", "On our structures, mostly of non-metals, VASP's single points repeated 133 of r²SCAN+rVV10's barriers to 0.008 eV on average (1% of their mean size), and 159 reaction energies to 0.012 eV (1%). A finer k-mesh moved such values by under 0.01 eV on average (under 1%), and by 0.17 eV at most.", "Energies are electronic ones, extrapolated to no smearing, with no zero-point, thermal or entropy terms and no spin–orbit coupling. They hold for this slab and coverage, and the slab's size wasn't varied for this case."], "doubts": ["Some of these results are doubtful; see the notes after them."], "reacting_bonds": {"site_and_mechanism": "the two groups join and leave", "bonds_to_form": ["Cl160–H159"], "bonds_to_break": ["Si15–H159"], "bonds_free_to_break_or_stay": ["Si11–Cl160"]}, "outcome": "One saddle was found on the path. The path's largest rise is from the surface before the step to the products apart.", "values": [{"quantity": "barrier", "definition": "The energy of the saddle less that of the surface before the step.", "eV": {"r²SCAN+rVV10": 3.12, "HSE06-D3(BJ)": 3.03, "rev-vdW-DF2": 2.79, "RPBE": 2.67, "ωB97M-V on a cluster": 3.34, "r²SCAN+rVV10 on a finer k-mesh": 3.12, "r²SCAN+rVV10 in VASP": 3.13}, "agreement": "The slab's 3 methods with dispersion span 0.33 eV, or 11% of r²SCAN+rVV10's value.", "zero_point_term_to_add_eV": {"r²SCAN+rVV10": -0.07}}, {"quantity": "reverse barrier", "definition": "The energy of the saddle less that of the path's end.", "eV": {"r²SCAN+rVV10": 0.15, "HSE06-D3(BJ)": 0.11, "rev-vdW-DF2": -0.08, "RPBE": -0.16, "ωB97M-V on a cluster": null, "r²SCAN+rVV10 on a finer k-mesh": 0.15, "r²SCAN+rVV10 in VASP": 0.15}, "agreement": "The slab's 3 methods with dispersion disagree on the sign, and span 0.23 eV, or 153% of r²SCAN+rVV10's value. RPBE, without dispersion, has the opposite sign to r²SCAN+rVV10.", "zero_point_term_to_add_eV": {"r²SCAN+rVV10": -0.01}}, {"quantity": "largest rise", "definition": "Each method's own largest rise from one state to a later one, between the reactants and the products, among the states that it calculated. In r²SCAN+rVV10 it's from the surface before the step to the products apart.", "eV": {"r²SCAN+rVV10": 3.23, "HSE06-D3(BJ)": 3.22, "rev-vdW-DF2": 3.15, "RPBE": 2.83, "ωB97M-V on a cluster": null, "r²SCAN+rVV10 on a finer k-mesh": 3.23, "r²SCAN+rVV10 in VASP": 3.24}, "agreement": "The slab's 3 methods with dispersion span 0.08 eV, or 2% of r²SCAN+rVV10's value.", "zero_point_term_to_add_eV": {"r²SCAN+rVV10": -0.08}}, {"quantity": "reaction energy", "definition": "The energy of the products apart less that of the surface before the step. It's negative where the step releases energy. The surface after is the lowest of 3 relaxed forms.", "eV": {"r²SCAN+rVV10": 3.23, "HSE06-D3(BJ)": 3.22, "rev-vdW-DF2": 3.15, "RPBE": 2.8, "ωB97M-V on a cluster": null, "r²SCAN+rVV10 on a finer k-mesh": 3.23, "r²SCAN+rVV10 in VASP": 3.24}, "agreement": "The slab's 3 methods with dispersion agree on the sign, and span 0.08 eV, or 2% of r²SCAN+rVV10's value. RPBE, without dispersion, has the same sign as r²SCAN+rVV10.", "zero_point_term_to_add_eV": {"r²SCAN+rVV10": -0.08}}, {"quantity": "reaction energy before anything leaves", "definition": "The energy of the path's end less that of the surface before the step.", "eV": {"r²SCAN+rVV10": 2.97, "HSE06-D3(BJ)": 2.92, "rev-vdW-DF2": 2.87, "RPBE": 2.83, "ωB97M-V on a cluster": null, "r²SCAN+rVV10 on a finer k-mesh": 2.97, "r²SCAN+rVV10 in VASP": 2.98}, "agreement": "The slab's 3 methods with dispersion agree on the sign, and span 0.10 eV, or 3% of r²SCAN+rVV10's value. RPBE, without dispersion, has the same sign as r²SCAN+rVV10.", "zero_point_term_to_add_eV": {"r²SCAN+rVV10": -0.06}}, {"quantity": "desorption energy of what leaves", "definition": "The energy of the products apart less that of the path's end. It includes the surface's relaxation afterwards, and no barrier to it was searched for.", "eV": {"r²SCAN+rVV10": 0.25, "HSE06-D3(BJ)": 0.31, "rev-vdW-DF2": 0.28, "RPBE": -0.03, "ωB97M-V on a cluster": null, "r²SCAN+rVV10 on a finer k-mesh": 0.25, "r²SCAN+rVV10 in VASP": 0.26}, "agreement": "The slab's 3 methods with dispersion agree on the sign, and span 0.06 eV, or 24% of r²SCAN+rVV10's value.", "zero_point_term_to_add_eV": {"r²SCAN+rVV10": -0.02}}], "rate_constants": {"about": "log₁₀ of rates in s⁻¹ over one saddle at one site, by harmonic transition-state theory. Each takes its method's energies, and r²SCAN+rVV10's quantum vibrations of the atoms that the zero-point terms cover, with those under 50 cm⁻¹ raised to that. The spread is that of the methods with dispersion. It isn't the whole error, since tunnelling, other paths, anharmonic motion and the other atoms' entropy are left out. None is given where a barrier is too low for the theory, or from a molecule that the method binds by under 3kT. They haven't been checked against measurements, and aren't rates of growth or etching.", "tables": [{"of": "From the surface before the step over the saddle. The products lie above this saddle, so the whole step can be far slower.", "rates": [{"celsius": 400, "log10_per_second": {"r²SCAN+rVV10": -9.4, "HSE06-D3(BJ)": -8.8, "rev-vdW-DF2": -7.0, "RPBE": -6.1, "ωB97M-V on a cluster": -11.1}, "spread_in_decades": 4.1}, {"celsius": 600, "log10_per_second": {"r²SCAN+rVV10": -4.1, "HSE06-D3(BJ)": -3.6, "rev-vdW-DF2": -2.2, "RPBE": -1.5, "ωB97M-V on a cluster": -5.4}, "spread_in_decades": 3.2}, {"celsius": 800, "log10_per_second": {"r²SCAN+rVV10": -0.8, "HSE06-D3(BJ)": -0.4, "rev-vdW-DF2": 0.7, "RPBE": 1.3, "ωB97M-V on a cluster": -1.9}, "spread_in_decades": 2.6}, {"celsius": 1000, "log10_per_second": {"r²SCAN+rVV10": 1.5, "HSE06-D3(BJ)": 1.8, "rev-vdW-DF2": 2.8, "RPBE": 3.3, "ωB97M-V on a cluster": 0.6}, "spread_in_decades": 2.2}]}, {"of": "Backwards from the path's end over the saddle. The molecule can desorb instead, so this doesn't rank gases by how readily they react.", "rates": [{"celsius": 400, "log10_per_second": {"r²SCAN+rVV10": 11.0, "HSE06-D3(BJ)": 11.3, "rev-vdW-DF2": null, "RPBE": null}}, {"celsius": 600, "log10_per_second": {"r²SCAN+rVV10": 11.2, "HSE06-D3(BJ)": 11.4, "rev-vdW-DF2": null, "RPBE": null}}, {"celsius": 800, "log10_per_second": {"r²SCAN+rVV10": null, "HSE06-D3(BJ)": 11.5, "rev-vdW-DF2": null, "RPBE": null}}]}]}, "notes": ["Where two minima follow each other on the path, the saddle between them wasn't located. They can differ in conformation or in bonding.", "ωB97M-V on a cluster gave no energy for the path's end and the surface after the step. A closed shell or a doublet on the cluster can't stand for the slab's spin."], "states": {"about": "All of these are r²SCAN+rVV10's, unless a key names another method. An atom's number is its place in the cell, and a bonded neighbour is any atom within about 1.3 times the sum of the covalent radii, which at a saddle can be a mere contact. Energies count from the surface before the step, with any arriving gas far away. An imaginary wavenumber is from DFT's curvature along a direction that the optimiser's model gave, so its size is a lower limit. Stiff vibrations are the harmonic ones above 1300 cm⁻¹, of the atoms around the reacting bonds alone. Bader's charges are left out where their basins were doubtful, and on a slab with covalent bonds between like atoms, where their signs can mislead. Löwdin's are on another scale, and are too positive by the electrons that their orbitals miss, as their mean shows. Atoms' moments are Hirshfeld's. A slab's gap and edges are those of the whole thin slab at its k-points, surface states and underside included, so they aren't the material's own. Those points omit Γ, so they can overstate even the slab's gap, and serve only to compare states. Where a molecule has no bound empty level, its LUMO is a state of its box. The dipole is the whole cell's, and is positive where its positive end is on top.", "in_order": [{"state": "the surface before the step", "is": "a minimum", "energy_eV": 0.0, "lengths_Å": {"Cl160–H159": 3.74, "Si15–H159": 1.49, "Si11–Cl160": 2.08}, "stiff_vibrations_per_cm": [2065, 2070, 2171], "bonded_neighbours_Å": {"Si11": "Cl160 2.08, Si27 2.34, Ge23 2.38, Ge12 2.44", "Si15": "H159 1.49, Si31 2.34, Si27 2.34, Ge16 2.43", "H159": "Si15 1.49", "Cl160": "Si11 2.08"}, "loewdin_charges_e": {"Si11": 0.41, "Si15": 0.17, "H159": -0.04, "Cl160": -0.24, "mean of all atoms": 0.03}, "gap_eV": {"r²SCAN+rVV10": 1.87, "HSE06-D3(BJ)": 2.29}, "band_edges_from_the_vacuum_eV": {"r²SCAN+rVV10": {"highest_filled": -5.15, "lowest_empty": -3.28}, "HSE06-D3(BJ)": {"highest_filled": -5.36, "lowest_empty": -3.07}}, "dipole_e_Å": 0.12}, {"state": "the path's start", "is": "a minimum", "energy_eV": 0.0, "lengths_Å": {"Cl160–H159": 3.74, "Si15–H159": 1.49, "Si11–Cl160": 2.08}}, {"state": "the saddle", "is": "a saddle", "energy_eV": 3.12, "lengths_Å": {"Cl160–H159": 1.37, "Si15–H159": 2.11, "Si11–Cl160": 5.73}, "angles_deg": {"Si15–H159–Cl160": 174, "Si11–Cl160–H159": 40}, "imaginary_wavenumber_per_cm": 18, "stiff_vibrations_per_cm": [1810, 2052, 2075], "bonded_neighbours_Å": {"Si11": "Si27 2.29, Ge23 2.33, Ge12 2.42", "Si15": "Si27 2.36, Si31 2.36, Ge16 2.46", "H159": "Cl160 1.37", "Cl160": "H159 1.37"}, "loewdin_charges_e": {"Si11": 0.27, "Si15": -0.11, "H159": 0.18, "Cl160": -0.3, "mean of all atoms": 0.03}, "gap_eV": {"r²SCAN+rVV10": 0.73, "HSE06-D3(BJ)": 1.08}, "dipole_e_Å": -0.24}, {"state": "intermediate 1", "is": "a minimum", "energy_eV": 3.09, "lengths_Å": {"Cl160–H159": 1.37, "Si15–H159": 2.12, "Si11–Cl160": 6.45}}, {"state": "the path's end", "is": "a minimum", "energy_eV": 2.97, "lengths_Å": {"Cl160–H159": 1.32, "Si15–H159": 2.37, "Si11–Cl160": 3.81}, "stiff_vibrations_per_cm": [2064, 2069, 2389], "bonded_neighbours_Å": {"Si11": "Si27 2.33, Ge23 2.37, Ge12 2.43", "Si15": "Si31 2.32, Si27 2.33, Ge16 2.43", "H159": "Cl160 1.32", "Cl160": "H159 1.32"}, "loewdin_charges_e": {"Si11": 0.09, "Si15": 0.02, "H159": 0.21, "Cl160": -0.21, "mean of all atoms": 0.03}, "moments_muB": {"cell": 0.0, "Si11": 0.57, "Si15": -0.48}, "gap_eV": {"r²SCAN+rVV10": 0.9, "HSE06-D3(BJ)": 1.21}, "dipole_e_Å": 0.07}, {"state": "the surface after the step", "is": "a minimum", "stiff_vibrations_per_cm": [2061, 2065], "bonded_neighbours_Å": {"Si11": "Si27 2.33, Ge23 2.37, Ge12 2.43", "Si15": "Si31 2.33, Si27 2.33, Ge16 2.43"}, "loewdin_charges_e": {"Si11": 0.07, "Si15": 0.05, "mean of all atoms": 0.03}, "moments_muB": {"cell": 0.0, "Si15": -0.59, "Si11": 0.59}, "gap_eV": {"r²SCAN+rVV10": 1.17, "HSE06-D3(BJ)": 1.49}, "band_edges_from_the_vacuum_eV": {"r²SCAN+rVV10": {"highest_filled": -5.03, "lowest_empty": -3.86}, "HSE06-D3(BJ)": {"highest_filled": -5.21, "lowest_empty": -3.73}}, "dipole_e_Å": 0.22}, {"state": "the leaving gas", "is": "a molecule of HCl", "lengths_Å": {"Cl160–H159": 1.28}, "stiff_vibrations_per_cm": [2972], "bonded_neighbours_Å": {"H159": "Cl160 1.28", "Cl160": "H159 1.28"}, "loewdin_charges_e": {"H159": 0.28, "Cl160": -0.19, "mean of all atoms": 0.05}, "homo_lumo_gap_eV": {"r²SCAN+rVV10": 7.78, "HSE06-D3(BJ)": 8.29}}]}, "structures": {"about": "Positions in Å of the reacting groups and the atoms that hold them, with the vacuum along +z. The slab is periodic in its plane, so two bonded atoms may be printed a cell apart. The minima and saddles are r²SCAN+rVV10's.", "the path's start": "Si11 8.41 7.76 15.29; Ge12 10.85 7.72 15.35; Si15 8.42 11.54 15.28; Ge16 10.85 11.55 15.29; Ge23 7.80 5.78 14.13; Si27 7.84 9.64 14.02; Si31 7.84 13.43 14.02; H159 7.84 11.54 16.65; Cl160 7.60 7.84 17.21", "the saddle": "Si11 8.54 7.78 14.88; Ge12 10.92 7.73 15.31; Si15 8.32 11.58 15.53; Ge16 10.77 11.57 15.33; Ge23 7.76 5.73 14.10; Si27 7.80 9.80 14.08; Si31 7.87 13.36 14.05; H159 7.08 11.66 17.25; Cl160 6.18 11.76 18.27", "the path's end": "Si11 8.42 7.75 15.30; Ge12 10.85 7.71 15.36; Si15 8.44 11.54 15.20; Ge16 10.87 11.55 15.28; Ge23 7.80 5.78 14.13; Si27 7.83 9.61 14.04; Si31 7.83 13.44 14.01; H159 7.02 10.60 16.85; Cl160 6.17 9.86 17.52"}, "notes_on_the_results": {"doubts": ["Another proposed path, which might be lower, came to nothing in DFT. The path has a hump, at which no saddle was found.", "At the saddle none of the step's own bonds is clearly forming or breaking: each is either well beyond a bond's length or little changed by the unstable mode, in which Cl160 moves most. So it's either a very loose saddle or that of another motion on the way, such as a group's turning. Values that rest on it are this path's, and a better path may lie lower."]}, "run_times": ["relaxations with the learned potential PET-MAD and D3(BJ) (160 atoms): 25 s on 8 vCPUs (AMD EPYC).", "search for the step's paths with the learned potential PET-MAD and D3(BJ) (160 atoms): 1,921 s on 16 vCPUs (AMD EPYC).", "r²SCAN+rVV10 relaxation in our DFT code, with the learned potential PET-MAD choosing the steps, 4 runs (158 to 160 atoms): 73 to 294 s each on 16 vCPUs (AMD EPYC, Intel Xeon).", "r²SCAN+rVV10 single point in our DFT code, with a search for lower electronic states, 9 runs (158 to 160 atoms): 120 to 669 s each on 16 vCPUs (AMD EPYC, Intel Xeon).", "r²SCAN+rVV10 search for saddles and their ends in our DFT code, with the learned potential PET-MAD choosing the steps (160 atoms): 23,914 s on 16 vCPUs (AMD EPYC).", "r²SCAN+rVV10 relaxation of a molecule in our DFT code, with the learned potential PET-MAD choosing the steps (2 atoms): 13 s on 8 vCPUs (AMD EPYC).", "r²SCAN+rVV10 single point of a molecule in our DFT code, with a search for lower electronic states, 2 runs (2 atoms): 15 to 19 s each on 8 vCPUs (AMD EPYC).", "rev-vdW-DF2 single point of a molecule in our DFT code, with a search for lower electronic states (2 atoms): 13 s on 8 vCPUs (AMD EPYC).", "RPBE single point of a molecule in our DFT code, with a search for lower electronic states (2 atoms): 8 s on 8 vCPUs (AMD EPYC).", "HSE06-D3(BJ) single point of a molecule in our DFT code, with a search for lower electronic states (2 atoms): 23 s on 8 vCPUs (Intel Xeon).", "rev-vdW-DF2 single point in our DFT code, with a search for lower electronic states (160 atoms): 126 s on 16 vCPUs (AMD EPYC).", "RPBE single point in our DFT code, with a search for lower electronic states (160 atoms): 93 s on 16 vCPUs (AMD EPYC).", "HSE06-D3(BJ) single point in our DFT code, with a search for lower electronic states (160 atoms): 29 s on one H200.", "r²SCAN+rVV10 single point in our DFT code, with a search for lower electronic states (160 atoms): 633 s on 60 vCPUs (Intel Xeon).", "rev-vdW-DF2 single points on 3 structures in our DFT code, with a search for lower electronic states (160 atoms): 743 s on 16 vCPUs (AMD EPYC).", "RPBE single points on 3 structures in our DFT code, with a search for lower electronic states (160 atoms): 571 s on 16 vCPUs (AMD EPYC).", "HSE06-D3(BJ) single points on 3 structures in our DFT code, with a search for lower electronic states (160 atoms): 90 s on one H200.", "r²SCAN+rVV10 single points on 3 structures in our DFT code, with a search for lower electronic states (160 atoms): 1,901 s on 60 vCPUs (Intel Xeon).", "r²SCAN+rVV10 force constants by finite differences in our DFT code, 4 runs (158 to 160 atoms): 1,392 to 4,060 s each on 16 vCPUs (AMD EPYC).", "r²SCAN+rVV10 force constants by finite differences in our DFT code (2 atoms): 49 s on 8 vCPUs (Intel Xeon).", "single points of a molecule or a capped cluster in HSE06-D3(BJ), ωB97M-V, r²SCAN+rVV10, in a triple-zeta basis, in our DFT code, 3 runs (2 to 25 atoms): 3 to 37 s each on 8 vCPUs (AMD EPYC)."]}